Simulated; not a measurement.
{"formula": "CuGaTeSe", "space_group": "Cc", "property": "point defect", "of": {"defect": "interstitial H"}, "method": {"name": "r²SCAN+rVV10 supercell at one k-point, searched from several starting structures in PBEsol, corrected for its size, and set against HSE06's band edges", "program": "VASP 6.6.1, with our DFT code for the band edges and the permittivity, and pydefect 0.10.1 for the correction", "known_error": "Hydrogen's levels were 0.07 eV from measured ones on average in eight semiconductors; formation energies were 0.5 eV off for Schottky and Frenkel pairs, nearly all in halides, and a like calculation of neutral oxygen vacancies was 0.8 eV off."}, "notes": ["Charges from +1 to −1 were calculated, in a supercell of 48 atoms whose images lie 10.8 Å apart. There, at one mean-value k-point, away from Γ, VASP relaxed twelve defect structures with PBEsol, and then, with r²SCAN+rVV10, the best at each charge that the defect held. A relaxation stops, often at its first step in the second functional, once it is predicted to gain under 4 meV more in the first or 8 meV in the second, and that gain is counted. One that runs out of steps may have up to 50 meV left. The size correction (after Kumagai and Oba) uses a static permittivity of 12.4 to 13.5 by axis.", "H₂ is taken as no richer than at 1000 K and 1 bar, and all else is at 0 K.", "Only its likeliest places were calculated, so a lower one may have been missed. Only the nearest neighbours are listed, so longer bonds may be left out.", "The remaining notes are on the crystal's structure and ground state.", "r²SCAN+rVV10 puts Cu's and Ag's filled d levels too high, so such a compound's gap is typically 0.6 to 1.1 eV too narrow, and can close."], "caution": "Some of these results are doubtful; see the notes after them.", "values": {"host_band_gap_eV": 1.36, "stable_charges": [1, -1], "further_charges_may_be_stable": true, "transition_levels": [{"charges": "+1/-1", "above_valence_band_eV": 0.66, "below_conduction_band_eV": 0.7}], "formation_energy_with_fermi_level_at_valence_band_top_eV": {"+1": 1.37, "-1": 2.69}, "formation_energy_with_fermi_level_in_mid_gap_eV": 2.01, "growth_for_these_energies": {"favours_the_defect": "most", "chemical_potentials_from_elements_at_0_K_eV": {"H": -0.71}, "in_equilibrium_with": ["H₂ gas at 1000 K and 1 bar"]}}, "structure": {"cell": {"a": 8.189, "b": 8.187, "c": 7.026, "beta": 125.01}, "sites": [["Cu", "4a", 0, 0.138, 0], ["Ga", "4a", 0.0242, 0.3854, 0.4995], ["Te", "4a", 0.1337, 0.1195, 0.7503], ["Se", "4a", 0.1417, 0.3725, 0.2492]], "relaxed_in": "r²SCAN+rVV10", "starting_structure": "a calculated one from the Open Quantum Materials Database"}, "ground_state": {"method": "r²SCAN+rVV10", "program": "our DFT code", "energy_above_hull_meV_per_atom": 14, "magnetic_order": "none"}, "notes_on_the_results": {"notes": ["Aligned by the mean electrostatic potential, HSE06's valence-band top lies 0.47 eV below r²SCAN+rVV10's, and its conduction-band bottom 0.23 eV above r²SCAN+rVV10's, whose gap is 0.67 eV with the supercell's settings. These values leave out spin–orbit coupling, which narrows the ground state's gap by 0.08 eV. Unless it is said below, a deep level stays put while those edges move, so its depth changes by that edge's shift.", "The level (+1/−1) takes more than one electron at once, but there the charge 0 lies 0.04 eV higher, so near that a negative U isn't shown.", "At a charge of +1, it has 1 Se at 1.56 Å and 1 Cu at 1.78 Å. At a charge of −1, it has 1 Ga at 1.60 Å and 1 Cu at 1.80 Å.", "At a charge of 0 the defect can capture a hole from the valence-band top, which frees 0.70 eV. Its luminescence isn't settled, since its level (+1/0) turns on whether one of its orbitals moves with a band edge, which is in doubt, so these numbers are only for information. The atoms then rearrange, by 11.2 amu^½ Å in mass-weighted distance, and give 0.49 eV to phonons, so the emission peaks at 0.20 eV. An atom moves by 1.5 Å or more, so that distance is too long if a like site lies nearer. By the forces that set off that motion, the phonons' mean energy is 16 meV, and so the Huang–Rhys factor is 31. That makes the band 0.21 eV wide at half its height in the cold, and 0.38 eV at 300 K. The two states' parabolas cross 0.02 eV up, which is the classical barrier to capture without light. Any error in HSE06's gap passes into these energies. This capture is at the level (+1/0), 0.70 eV above the valence-band top and 0.66 eV below the conduction-band bottom. That isn't among the levels above, since the state at a charge of 0 misses being stable by 0.04 eV where it comes nearest. In that state, with one unpaired electron, it has 1 Cu at 1.70 Å and 1 Ga at 1.74 Å.", "These numbers aren't settled, and are only for information. With the Fermi level at the valence-band top, the formation energy came out at 2.07 eV at a charge of 0."]}, "run_times": {"this_property": ["Our DFT code, r²SCAN single point, 2 runs (8 atoms): 7 s (60 k-points) and 16 s (200 k-points) on 4 vCPUs (AMD EPYC).", "Our DFT code, r²SCAN single point with band energies (8 atoms, 128 k-points, bands at 172 k-points): 19 s on 16 vCPUs (AMD EPYC).", "Our DFT code, r²SCAN single point with band energies (8 atoms, 128 k-points, bands at 5 k-points): 12 s on 4 vCPUs (AMD EPYC).", "Our DFT code, HSE06 single point with band energies (8 atoms, 75 k-points, bands at 2 k-points): 2.0 min on 16 vCPUs (AMD EPYC).", "Our DFT code, r²SCAN single point with band energies (8 atoms, 100 k-points, bands at 4 k-points): 14 s on 4 vCPUs (AMD EPYC).", "Our DFT code, r²SCAN DFPT Γ-point phonons, permittivity and Born charges with their ground state (8 atoms, 200 k-points, further k-points of its own for the field's response): 4.8 min on 16 vCPUs (AMD EPYC).", "pydefect, finite-size charge corrections, 14 runs: 2 to 3 s each on 4 vCPUs (AMD EPYC), summing to 31 s.", "Its runs, timed or not, include those on the perfect crystal, and any on an element, but not those behind its hull of competing phases."]}}